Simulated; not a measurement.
{"formula": "LaNiPt2", "space_group": "R-3m", "property": "relaxed structure and formation energy", "method": {"name": "r²SCAN", "program": "our DFT code", "known_error": "On magnetic metals in our tests, it missed measured formation enthalpies by 0.08 eV per atom and volumes by 2% on average. Its competing phases and elements may have used any of our builds. Put on one zero, their energies agreed within 0.13 meV per atom in nine of ten, but about one magnetic run in fifty ended in another state."}, "notes": ["A learned potential took the relaxation's first steps, and DFT finished it. No distortion of lower symmetry was looked for, except any that an order of spins or orbitals brings, so the crystal may be unstable against one.", "The values with spin–orbit coupling rest on a further run, with no atom moved and the spins started along c. All the others leave it out. In our tests on six compounds, our DFT code and VASP differed by 0.01 eV per atom on average in the coupling's effect on the formation energy.", "The hull is built from a list of measured and predicted phases of these elements, in the same method. Most of those were relaxed by a learned potential and then loosely by DFT, which in a few left the potential's cell as it was.", "In our tests the cohesive energies of 22 transition metals missed by 0.4 eV per atom on average, and a compound carries its elements' errors in proportion.", "The states at the Fermi level are averaged over about 0.1 eV.", "A label such as La1 counts that element's sites, in the structure's order.", "The formation energy is relative to double hcp La, ferromagnetic fcc Ni and fcc Pt.", "Our list of phases has no other structure of this formula, so none was compared.", "r²SCAN can give a metal moments that are too large, or that the real one lacks, and can choose the wrong order."], "structure": {"cell": {"a": 5.45, "c": 25.197}, "sites": [["La", "3a", 0, 0, 0], ["La", "6c", 0, 0, 0.1403], ["Ni", "3b", 0, 0, 0.5], ["Ni", "6c", 0, 0, 0.3329], ["Pt", "18h", 0.1667, 0.8333, 0.2523]], "relaxed_in": "r²SCAN", "before_relaxation": {"source": "a calculated one from the Open Quantum Materials Database", "space_group": "R-3m", "cell": {"a": 5.468, "c": 25.52}, "sites": [["La", "3a", 0, 0, 0], ["La", "6c", 0, 0, 0.1404], ["Ni", "3b", 0, 0, 0.5], ["Ni", "6c", 0, 0, 0.3327], ["Pt", "18h", 0.1667, 0.8333, 0.2515]]}}, "values": {"formation_energy_eV_per_atom": -0.852, "energy_above_hull_meV_per_atom": 34, "cohesive_energy_eV_per_atom": 5.84, "band_gap_eV": 0.0, "states_at_fermi_level_per_eV_per_atom": 0.58, "unenhanced_sommerfeld_coefficient_mJ_per_K2_per_mol_of_atoms": 1.37, "density_g_per_cm3": 13.55, "volume_Å3_per_atom": 18.0, "magnetic_order": "ferromagnetic", "kind_of_order_is_decided_in_this_method": true, "net_moment_μB_per_formula_unit": 0.45, "formation_energy_with_spin_orbit_eV_per_atom": -0.839, "band_gap_with_spin_orbit_eV": 0.0, "states_at_fermi_level_with_spin_orbit_per_eV_per_atom": 0.61, "dimensions_of_bonding": 3, "is_polar": false, "nearest_neighbours_Å": {"Ni–Pt": 2.57, "La–Pt": 3.11, "La–Ni": 3.15}, "neighbours": {"La1": "6 Ni at 3.15 Å, 12 Pt at 3.40 Å and 2 La at 3.54 Å", "La2": "9 Pt (6 at 3.11 and 3 at 3.23 Å), 3 Ni at 3.22 Å and 4 La (3 at 3.42 and 1 at 3.54 Å)", "Ni1": "6 Pt at 2.67 Å and 6 La at 3.22 Å [icosahedron]", "Ni2": "6 Pt (3 at 2.57 and 3 at 2.59 Å), 3 La at 3.15 Å and 3 Ni at 3.15 Å", "Pt": "3 Ni (1 at 2.57, 1 at 2.59 and 1 at 2.67 Å), 4 Pt (2 at 2.72 and 2 at 2.73 Å) and 5 La (2 at 3.11, 1 at 3.23 and 2 at 3.40 Å) [icosahedron]"}, "lowest_mixture_of_other_formulas": [{"formula": "LaNi3Pt2", "space_group": "Cmmm", "share_of_atoms": 0.5, "formation_energy_eV_per_atom": -0.605, "structure_is_by_analogy": true}, {"formula": "La7Pt16", "space_group": "I-42m", "share_of_atoms": 0.383, "formation_energy_eV_per_atom": -1.148, "structure_is_by_analogy": true}, {"formula": "La3Pt4", "space_group": "R-3", "share_of_atoms": 0.117, "formation_energy_eV_per_atom": -1.23, "structure_is_from": "the Materials Project"}], "energy_above_that_mixture_meV_per_atom": 34}, "notes_on_the_results": {"notes": ["The relaxed crystal is itself among the listed phases, one from OQMD."]}, "run_times": {"relaxation_and_ground_state": ["The learned potential PET-OMat, first guess at the structure, which DFT may not use (12 atoms): 10 s on 4 vCPUs (AMD EPYC).", "Our DFT code, r²SCAN single point, 6 runs (12 atoms): from 12 s (49 k-points, spin-polarised) to 53 s (196 k-points, spin-polarised, light settings) on 4 vCPUs (AMD EPYC), summing to 2.9 min.", "Our DFT code, r²SCAN single point, 12 runs (spin-polarised): from 18 s (12 atoms, 512 k-points) to 66 s (24 atoms, 128 k-points, light settings) on 16 vCPUs (AMD EPYC), summing to 8.6 min.", "Our DFT code, r²SCAN relaxation, 3 runs (spin-polarised, 4 steps): from 19 s (12 atoms, 196 k-points) to 28 s (24 atoms, 98 k-points) on 16 vCPUs (AMD EPYC), summing to 70 s.", "Our DFT code, r²SCAN single point (24 atoms, 128 k-points, spin-polarised, light settings): 4.7 min on 16 vCPUs (AMD EPYC).", "Our DFT code, r²SCAN single point with band energies (12 atoms, 512 k-points, bands at 150 k-points, spin-polarised): 36 s on 16 vCPUs (AMD EPYC).", "Our DFT code, r²SCAN single point with density of states (12 atoms, 108 k-points, 864-point k-mesh for the density of states, spin-polarised): 20 s on 16 vCPUs (AMD EPYC).", "Our DFT code, r²SCAN+SOC single point with density of states (12 atoms, 108 k-points, 864-point k-mesh for the density of states): 53 s on 16 vCPUs (AMD EPYC).", "Together these used 4.5 vCPU-hours."]}}